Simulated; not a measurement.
{"material": "amorphous SiO₂/largely crystalline HfO₂ with an oxide layer of 50% Ta and 50% Zr, at 10.9×10¹⁴ cations/cm²", "family": "thinner and thicker dipole layers between amorphous silica and largely crystalline hafnia", "design": {"dopant": "Ta", "codopant": "Zr", "share": 50, "cations": 12}, "added_cations_1e14_per_cm2": {"Ta": 5.44, "Zr": 5.44}, "method": "Learned potentials made this structure. NEP89 quenched the two films, and PET-MAD relaxed them, and then, with every mass set to 25 u, melted the middle of the stack at 5000 K, held it at 3200 K for 4.5 ps, cooled it to 1400 K in 9 ps and then to 100 K, and relaxed it. r²SCAN at 500 eV (PAW, Γ point, dipole correction) then relaxed it for up to 12 steps, towards 0.12 eV/Å. Atoms tagged 0 stayed where the potentials put them, and those tagged 2 moved as one body. The undoped stacks' and crystalline oxides' values were calculated beforehand in the DFT code, with the same PAW files. A threshold shift is the vacuum step of a blank, which is the same stack with a layer of HfO₂, less this stack's. The blank's layer has as many cations as this one. What HSE06 adds to the blank is taken from a blank with eight. No cell was tested for whether bonds still join the silica to the hafnia.", "check_against_measurements": "At this dose the method failed its check. With La, Al and Y, mean shifts from the blank were 0.37 V off, where predicting no shift gives 0.29, though the three came out in the measured order. From the stack with no layer, which wasn't the check's zero, they were 0.20 V off. The measured values were interpolated or scaled from other doses, and the other elements and quantities are unchecked at this one. Measured with Ta alone, in other stacks: about +0.1 V from a cap of unknown dose (Sato et al., VLSI Symposium 2008). No measured shift was compared for Zr.", "limits": "There is no silicon channel, gate metal or fixed charge, and the layer was put at the interface by hand. The potentials have no explicit long-range electrostatics. PET-MAD's energies favour large dipoles more than r²SCAN's do, so it probably exaggerates differences between layers. The slab's free faces can set its gap. The melt's height is fixed by an assumed volume for each oxide, which the added thickness mostly repeats.", "note": "This is one small glass. Its step scatters from glass to glass by 0.6 to 1.2 V, depending on the layer, so only the mean of many is a prediction. A state's shares are as the DFT code divides it among the atoms, and another division would give other shares.", "zero_of_the_shifts": "The blank only adds HfO₂ to HfO₂, which should shift nothing, yet its vacuum step lies 0.41 ± 0.05 V from that of the stack with no layer, for an unknown cause. So the zero of these shifts is unsure by about that much, and those from the blank were mostly more negative than the measured ones. This layer's mean shift is negative from the blank and positive from the stack with no layer, so the calculation doesn't show which way it moves a threshold.", "threshold_shift_of_all_cells_V": {"mean": -0.177, "standard_error": 0.065, "cells": 128, "mean_from_the_stack_with_no_layer": 0.232}, "r2SCAN": {"vacuum_step_hafnia_less_silica_eV": -1.639, "slab_gap_eV": 4.199, "highest_filled_state_shares": {"Si": 0.0, "O": 0.96, "Hf": 0.04, "Zr": 0.0, "Ta": 0.0}, "lowest_empty_state_shares": {"Si": 0.01, "O": 0.34, "Hf": 0.05, "Zr": 0.05, "Ta": 0.55}, "threshold_shift_V": -0.183, "largest_force_left_eV_per_angstrom": 0.111, "dopants": {"Ta": {"effective_coordination_number": 4.8, "oxygen_bond_angstrom": 1.919, "share_of_its_oxygens_on_Si": 0.46, "share_of_its_oxygens_on_Hf": 0.31}, "Zr": {"effective_coordination_number": 6.2, "oxygen_bond_angstrom": 2.137, "share_of_its_oxygens_on_Si": 0.23, "share_of_its_oxygens_on_Hf": 0.68}}, "Si_O_Si_bridges": 41, "oxygens_on_one_Si": 15, "O_O_bonds": 0}, "structure_from_the_learned_potentials": {"cell_angstrom": [10.5, 10.5, 31.0], "elements": "Si Si Si O O O O O Si O O O O O O O O O Si O Si O O O Si O O O O O Si O Si O O Si Si O Si Si Si O O O Si O O O Si O O Si O Si Si O O O O O O O O Si O O O Si Si O Si Si Hf O O Hf Hf O Hf O O O O O O Hf O Hf O Hf Hf O O Hf Hf O O O O Hf O O Hf O O O O Hf Hf Hf O Hf O O O O O Hf O O O O O Hf O Hf Hf O Hf O O O Hf O Hf O O O O O Hf O O O O Zr O O O O O Ta O O O O O Ta Ta O Ta O O O O Ta O O Zr O Zr O O Zr Zr O O O O Ta Zr O O", "tags": "101000110010010110110100101010110101100011110110011011010001100101011000122122212221121222221212122211121121112211112121112121221111222221211121111111111111111111111111111111111111111", "positions_angstrom": [[5.868, 7.726, 11.432], [5.356, 6.507, 5.927], [5.479, 1.682, 9.256], [4.18, 5.397, 5.766], [1.628, 4.806, 5.694], [1.114, 8.47, 7.861], [4.455, 2.231, 10.452], [1.66, 8.958, 20.352], [8.049, 5.33, 6.139], [6.78, 2.412, 8.592], [10.345, 1.806, 12.783], [6.089, 2.103, 6.075], [2.906, 4.525, 7.99], [3.349, 10.131, 11.107], [0.042, 10.028, 6.062], [7.519, 9.434, 19.646], [7.139, 6.728, 11.788], [6.75, 5.894, 5.334], [2.755, 5.636, 9.247], [6.325, 9.127, 12.084], [1.043, 8.726, 6.269], [5.55, 7.878, 9.854], [2.514, 9.02, 5.709], [9.442, 9.755, 8.395], [0.262, 1.756, 9.611], [4.476, 9.098, 7.613], [0.6, 0.512, 16.377], [7.927, 3.803, 6.647], [1.236, 9.618, 12.679], [8.487, 1.21, 6.844], [0.226, 4.649, 10.449], [1.337, 0.971, 10.515], [0.017, 8.71, 9.019], [2.074, 2.254, 17.301], [3.513, 2.834, 6.053], [1.717, 10.066, 11.193], [8.946, 1.632, 11.954], [0.571, 7.324, 5.608], [4.574, 1.642, 6.426], [4.758, 7.742, 8.447], [4.547, 0.731, 11.192], [9.3, 1.464, 10.355], [5.793, 0.341, 10.166], [4.813, 0.94, 12.768], [0.358, 5.767, 6.047], [0.683, 3.284, 9.731], [0.929, 8.985, 10.294], [5.62, 6.753, 7.51], [9.351, 6.058, 8.573], [1.259, 5.762, 9.861], [9.25, 4.998, 9.799], [4.083, 9.208, 6.032], [3.493, 5.48, 10.736], [0.815, 8.103, 13.208], [9.804, 0.37, 7.266], [9.568, 7.459, 9.328], [4.896, 7.964, 5.308], [0.142, 5.61, 7.668], [4.504, 1.344, 8.031], [8.358, 3.108, 12.363], [1.967, 7.124, 12.546], [0.369, 1.413, 7.971], [4.37, 0.25, 5.608], [3.29, 6.267, 12.175], [9.456, 5.36, 5.312], [9.892, 7.488, 12.681], [3.315, 7.041, 8.613], [2.172, 0.497, 16.968], [7.146, 9.817, 13.295], [8.207, 6.273, 7.459], [3.06, 4.377, 6.367], [7.349, 2.369, 7.055], [4.673, 5.629, 17.942], [9.98, 5.26, 25.636], [6.483, 8.066, 25.692], [8.127, 10.29, 21.596], [1.233, 9.218, 25.26], [9.982, 0.01, 25.637], [8.231, 3.967, 25.265], [3.203, 7.086, 18.326], [1.232, 7.748, 23.87], [1.23, 5.223, 23.678], [2.98, 5.26, 25.632], [1.027, 3.824, 19.646], [6.557, 6.722, 17.623], [2.982, 1.384, 24.162], [1.209, 1.396, 20.162], [8.234, 9.217, 25.265], [6.479, 2.817, 25.692], [6.481, 1.381, 24.167], [1.231, 3.968, 25.26], [8.229, 2.496, 23.878], [8.25, 1.312, 20.228], [2.982, 6.634, 24.162], [10.485, 7.896, 20.045], [4.74, 10.473, 23.679], [3.26, 4.369, 18.701], [2.983, 8.07, 25.687], [4.737, 5.224, 23.68], [4.732, 3.967, 25.262], [9.663, 1.935, 18.242], [2.994, 6.271, 22.108], [1.117, 10.437, 21.549], [8.232, 7.747, 23.876], [6.694, 6.883, 14.62], [4.662, 9.061, 19.985], [8.231, 5.22, 23.682], [1.495, 5.439, 18.236], [8.646, 5.942, 17.746], [0.09, 2.642, 16.624], [4.734, 7.748, 23.874], [9.979, 1.381, 24.165], [4.7, 1.707, 20.14], [6.859, 1.726, 18.047], [7.824, 4.355, 16.756], [6.653, 6.51, 21.971], [8.231, 10.471, 23.682], [8.359, 5.235, 21.484], [6.481, 5.258, 25.639], [9.948, 1.189, 22.03], [4.897, 4.341, 16.259], [10.003, 9.456, 18.644], [1.23, 10.473, 23.678], [9.966, 2.566, 20.314], [9.985, 8.069, 25.688], [6.454, 7.763, 20.325], [4.735, 9.218, 25.263], [1.229, 2.496, 23.871], [1.344, 4.993, 21.565], [9.811, 9.194, 21.484], [6.471, 1.208, 21.983], [10.042, 3.932, 21.816], [6.483, 6.631, 24.166], [4.732, 2.498, 23.873], [9.981, 6.632, 24.164], [6.482, 0.008, 25.641], [2.983, 0.01, 25.631], [6.085, 10.011, 14.566], [2.98, 2.82, 25.686], [0.291, 4.539, 12.049], [4.601, 5.119, 21.577], [2.988, 0.679, 22.036], [9.982, 2.819, 25.689], [8.379, 3.928, 19.874], [7.951, 0.527, 12.605], [10.41, 8.791, 16.61], [8.318, 9.75, 16.579], [2.637, 5.5, 16.458], [1.188, 3.755, 14.813], [3.396, 5.24, 13.458], [6.084, 2.001, 15.47], [2.985, 4.317, 15.005], [0.106, 7.081, 18.007], [3.351, 0.39, 15.758], [0.678, 8.21, 14.829], [1.244, 6.29, 20.068], [3.726, 2.662, 14.504], [9.87, 3.569, 13.52], [8.188, 6.848, 13.361], [4.565, 7.253, 12.246], [4.704, 1.048, 14.654], [6.356, 3.999, 21.531], [9.989, 6.476, 21.942], [6.426, 9.121, 21.864], [3.091, 3.786, 21.299], [6.407, 3.232, 16.908], [5.038, 8.866, 17.136], [8.88, 5.225, 13.937], [6.89, 8.251, 16.027], [8.352, 6.686, 19.787], [4.825, 0.057, 21.485], [10.357, 4.596, 17.374], [3.132, 0.424, 18.402], [6.592, 2.61, 20.119], [8.433, 0.234, 18.303], [5.106, 6.223, 19.935], [8.158, 8.776, 14.025], [2.007, 9.229, 17.188], [9.324, 2.704, 15.149], [3.626, 8.924, 18.304], [2.819, 2.455, 19.422], [8.775, 7.309, 16.33], [5.799, 3.949, 18.633]]}, "structure_after_r2SCAN": {"cell_angstrom": [10.5, 10.5, 31.0], "elements": "Si Si Si O O O O O Si O O O O O O O O O Si O Si O O O Si O O O O O Si O Si O O Si Si O Si Si Si O O O Si O O O Si O O Si O Si Si O O O O O O O O Si O O O Si Si O Si Si Hf O O Hf Hf O Hf O O O O O O Hf O Hf O Hf Hf O O Hf Hf O O O O Hf O O Hf O O O O Hf Hf Hf O Hf O O O O O Hf O O O O O Hf O Hf Hf O Hf O O O Hf O Hf O O O O O Hf O O O O Zr O O O O O Ta O O O O O Ta Ta O Ta O O O O Ta O O Zr O Zr O O Zr Zr O O O O Ta Zr O O", "tags": "101000110010010110110100101010110101100011110110011011010001100101011000122122212221121222221212122211121121112211112121112121221111222221211121111111111111111111111111111111111111111", "positions_angstrom": [[6.113, 7.661, 11.328], [5.356, 6.507, 5.927], [5.517, 1.635, 9.228], [4.18, 5.397, 5.766], [1.628, 4.806, 5.694], [1.114, 8.47, 7.861], [4.552, 2.137, 10.476], [2.183, 9.088, 20.055], [8.049, 5.33, 6.139], [6.78, 2.412, 8.592], [10.498, 1.789, 12.681], [6.089, 2.103, 6.075], [2.906, 4.525, 7.99], [3.445, 10.032, 10.945], [0.042, 10.028, 6.062], [7.968, 9.594, 19.371], [7.43, 6.707, 11.615], [6.75, 5.894, 5.334], [2.799, 5.628, 9.218], [6.549, 9.066, 11.982], [1.043, 8.726, 6.269], [5.631, 7.865, 9.804], [2.514, 9.02, 5.709], [9.442, 9.755, 8.395], [0.376, 1.788, 9.571], [4.476, 9.098, 7.613], [1.025, 0.596, 16.185], [7.927, 3.803, 6.647], [1.429, 9.647, 12.61], [8.487, 1.21, 6.844], [0.323, 4.666, 10.395], [1.478, 1.0, 10.444], [0.017, 8.71, 9.019], [2.56, 2.356, 17.033], [3.513, 2.834, 6.053], [1.822, 10.078, 11.1], [9.092, 1.659, 11.869], [0.571, 7.324, 5.608], [4.574, 1.642, 6.426], [4.758, 7.742, 8.447], [4.658, 0.595, 11.103], [9.413, 1.503, 10.278], [5.872, 0.245, 10.036], [4.998, 0.714, 12.66], [0.358, 5.767, 6.047], [0.801, 3.316, 9.666], [0.914, 9.03, 10.286], [5.62, 6.753, 7.51], [9.351, 6.058, 8.573], [1.327, 5.814, 9.849], [9.32, 4.988, 9.8], [4.083, 9.208, 6.032], [3.637, 5.417, 10.625], [1.119, 8.097, 13.083], [9.804, 0.37, 7.266], [9.574, 7.456, 9.333], [4.896, 7.964, 5.308], [0.142, 5.61, 7.668], [4.504, 1.344, 8.031], [8.523, 3.125, 12.317], [2.282, 7.185, 12.374], [0.369, 1.413, 7.971], [4.37, 0.25, 5.608], [3.534, 6.234, 12.04], [9.456, 5.36, 5.312], [10.218, 7.419, 12.588], [3.315, 7.041, 8.613], [2.591, 0.566, 16.785], [7.415, 9.776, 13.14], [8.207, 6.273, 7.459], [3.06, 4.377, 6.367], [7.349, 2.369, 7.055], [5.155, 5.735, 17.684], [10.509, 5.432, 25.336], [7.013, 8.239, 25.391], [8.63, 10.429, 21.314], [1.763, 9.39, 24.96], [10.511, 0.182, 25.337], [8.76, 4.14, 24.965], [3.658, 7.156, 18.034], [1.761, 7.92, 23.57], [1.76, 5.396, 23.378], [3.51, 5.432, 25.332], [1.544, 3.954, 19.398], [7.029, 6.843, 17.432], [3.511, 1.556, 23.862], [1.705, 1.528, 19.872], [8.763, 9.389, 24.965], [7.008, 2.99, 25.392], [7.01, 1.553, 23.867], [1.761, 4.14, 24.96], [8.759, 2.669, 23.578], [8.76, 1.452, 19.96], [3.512, 6.806, 23.862], [10.982, 8.01, 19.805], [5.27, 10.646, 23.379], [3.752, 4.481, 18.435], [3.512, 8.242, 25.387], [5.266, 5.396, 23.38], [5.262, 4.14, 24.962], [10.168, 2.05, 18.034], [3.523, 6.422, 21.811], [1.634, 10.582, 21.25], [8.762, 7.919, 23.576], [7.018, 6.96, 14.469], [5.121, 9.168, 19.772], [8.76, 5.393, 23.382], [1.953, 5.545, 17.982], [9.108, 6.02, 17.513], [0.539, 2.729, 16.395], [5.264, 7.92, 23.574], [10.509, 1.554, 23.864], [5.22, 1.851, 19.85], [7.372, 1.87, 17.771], [8.227, 4.526, 16.465], [7.145, 6.664, 21.688], [8.76, 10.644, 23.382], [8.859, 5.392, 21.19], [7.01, 5.43, 25.339], [10.478, 1.35, 21.744], [5.299, 4.405, 16.015], [10.447, 9.561, 18.418], [1.76, 10.645, 23.378], [10.472, 2.711, 20.053], [10.514, 8.242, 25.388], [6.936, 7.906, 20.042], [5.265, 9.39, 24.962], [1.759, 2.669, 23.57], [1.874, 5.13, 21.285], [10.332, 9.362, 21.199], [6.991, 1.365, 21.691], [10.544, 4.108, 21.536], [7.012, 6.804, 23.866], [5.262, 2.671, 23.572], [10.51, 6.805, 23.863], [7.012, 0.18, 25.34], [3.512, 0.183, 25.33], [6.451, 9.989, 14.467], [3.509, 2.992, 25.386], [0.487, 4.531, 11.984], [5.122, 5.261, 21.297], [3.504, 0.84, 21.725], [10.512, 2.992, 25.389], [8.888, 4.084, 19.579], [8.083, 0.55, 12.453], [10.82, 8.852, 16.413], [8.769, 9.829, 16.353], [2.971, 5.524, 16.189], [1.492, 3.698, 14.611], [3.6, 5.168, 13.272], [6.505, 2.054, 15.213], [3.304, 4.262, 14.831], [0.548, 7.166, 17.785], [3.742, 0.391, 15.579], [1.096, 8.175, 14.697], [1.771, 6.428, 19.811], [4.119, 2.649, 14.324], [10.078, 3.559, 13.427], [8.475, 6.84, 13.198], [4.875, 7.106, 12.182], [5.092, 1.04, 14.503], [6.879, 4.153, 21.232], [10.499, 6.656, 21.649], [6.944, 9.267, 21.599], [3.612, 3.923, 21.034], [6.862, 3.34, 16.601], [5.483, 8.966, 16.985], [9.111, 5.212, 13.834], [7.308, 8.342, 15.865], [8.835, 6.834, 19.539], [5.344, 0.208, 21.2], [10.798, 4.678, 17.147], [3.582, 0.529, 18.191], [7.109, 2.753, 19.82], [8.919, 0.371, 18.04], [5.596, 6.351, 19.654], [8.514, 8.793, 13.806], [2.41, 9.318, 17.036], [9.6, 2.702, 15.085], [4.042, 9.006, 18.13], [3.331, 2.579, 19.169], [9.208, 7.376, 16.097], [6.293, 4.064, 18.346]]}, "run_times": ["melt and quench of 2 cells with the learned potential PET-MAD, 64 runs (183 atoms): 2,191 to 5,471 s each on 4 vCPUs (AMD EPYC, Intel Xeon).", "r²SCAN relaxation, 128 runs (183 atoms): 156 to 1,100 s each on 16 vCPUs (AMD EPYC, Intel Xeon).", "HSE06 single point, 4 runs (183 atoms): 549 to 808 s each on 16 vCPUs (AMD EPYC)."]}